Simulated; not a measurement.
{"formula": "PtSe2", "space_group": "P-3m1", "property": "a first look at the phonon spectrum and its stability", "method": {"name": "harmonic phonons in a learned potential, starting from the crystal as relaxed in r²SCAN+rVV10", "program": "the learned potential PET-OMat", "settings": {"potential": "PET-OMat"}, "run_in": "PET-OMat", "by_quantity": ["standard entropy: PET-OMat, harmonic, on a structure that the potential relaxed and DFT didn't, at 298 K", "heat capacity: PET-OMat, harmonic, at constant volume, on a structure that the potential relaxed and DFT didn't, at 298 K", "highest phonon at Γ without LO–TO splitting: PET-OMat, harmonic, on a structure that the potential relaxed and DFT didn't"], "in_general": "The potential, and not DFT, relaxes the crystal. Force constants come from moving each atom in a supercell. A potential has no electric fields or spins, so the LO–TO splitting is missing. In PET-MAD, 14 of 217 non-magnetic crystals known at room temperature have imaginary modes, and nine in ten of the stable ones' entropies lie within 8% of measured ones (CRC Handbook; Robie and Hemingway, 1995). The potential gives the forces, and no DFT is run. Our own scripts relax the crystal, and find the force constants and frequencies at the calculated wavevectors. phonopy interpolates, and the scripts sum over its modes.", "caveats": ["PET-OMat learned no dispersion forces, so the low modes that move whole layers, chains or molecules are unsure."]}, "notes": ["Dispersion: every mode's frequency in cm⁻¹ along three lines from Γ, in the reciprocal axes of the conventional cell, up to the wave that doubles the primitive cell. A point with * is interpolated."], "values": {"has_no_imaginary_phonon_by_a_learned_potential": true, "lowest_optical_phonon_at_Γ_(negative_if_imaginary)_by_a_learned_potential_in_cm⁻¹": 163, "highest_phonon_at_Γ_without_the_LO_shift_by_a_learned_potential_in_cm⁻¹": 217, "lowest_phonon_among_the_waves_that_double_the_cell_(negative_if_imaginary)_by_a_learned_potential_in_cm⁻¹": 22, "most_imaginary_phonon_(negative_or_0_if_there_is_none)_by_a_learned_potential_in_cm⁻¹": 0, "top_of_the_phonon_spectrum_by_a_learned_potential_in_cm⁻¹": 219, "mean_phonon_frequency_by_a_learned_potential_in_cm⁻¹": 157, "ratio_of_the_lowest_phonon_gap's_upper_edge_to_its_lower_(1_if_there_is_no_gap)_by_a_learned_potential": 1.04, "zero-point_energy_by_a_learned_potential_in_meV_per_atom": 29.2, "vibrational_entropy_at_298_K_by_a_learned_potential_in_J/(K·mol_of_atoms)": 35.0, "harmonic_heat_capacity_at_298_K_by_a_learned_potential_in_J/(K·mol_of_atoms)": 23.7}, "structure": {"cell": {"a": 3.729, "c": 5.271}, "sites": [["Pt", "1a", 0, 0, 0], ["Se", "2d", "1/3", "2/3", 0.2464]], "relaxed_in": "r²SCAN+rVV10", "starting_structure": "a measured one from the Crystallography Open Database"}, "notes_on_the_results": {"notes": ["Harmonic phonons in the learned potential PET-OMat, which learned PBE, from moving each atom in a supercell at least 16 Å across. The potential itself relaxed the crystal, to 22.14 Å³ per atom, and every value here is for that structure, which DFT didn't relax. PET-OMat learned no dispersion forces, so the low modes that move whole layers, chains or molecules are unsure.", "Stability: no mode is imaginary at the wavevectors that were calculated, and the interpolation finds none between them, though it can miss a weak instability to a uniform strain.", "At Γ the optical modes are at 163 (×2), 193, 210 (×2) and 217 cm⁻¹. The whole spectrum's top is 219 cm⁻¹.", "On the zone's boundary, where a wave doubles the cell, the lowest mode at each point is 22 cm⁻¹ at A, 85 cm⁻¹ at L and 88 cm⁻¹ at M. The softest has 57% of its kinetic energy on Pt and 43% on Se, and moves the atoms mostly perpendicular to c.", "Branches, with each element's share of their kinetic energy: 5 from 0 to 184 cm⁻¹ (63% Se, 37% Pt); 4 from 191 to 219 cm⁻¹ (71% Se, 29% Pt). The gap between them is 7 cm⁻¹ wide, and the frequency of its upper edge is 1.04 times that of its lower edge.", "The mean frequency is 157 cm⁻¹. By element it is 136 for Pt and 167 for Se. At 298 K the root-mean-square displacement along one axis, averaged over all directions, is 0.087 Å for Pt and 0.096 Å for Se.", "The zero-point energy is 29.2 meV per atom, and the vibrational free energy, with it, is −27 meV per atom at 298 K, −166 at 600 K and −410 at 1000 K. At 298 K the entropy is 35.0 and the heat capacity at constant volume 23.7 J/(K·mol of atoms), which is 95% of 3R. These leave out anharmonicity, thermal expansion and any part of the electrons or spins.", "Along (ζ, 0, 0), ζ = 0: 0 (×3), 163 (×2), 193, 210 (×2), 217; ζ = 1/8*: 18, 31, 51, 167, 172, 194, 208, 211, 212; ζ = 1/4*: 43, 62, 98, 172, 184, 195, 202, 205, 211; ζ = 3/8*: 72, 88, 132, 166, 170, 196, 203, 208, 208; ζ = 1/2: 88, 100, 150, 151, 160, 196, 199, 209, 210.", "Along (ζ, ζ, 0), ζ = 0: as above; ζ = 1/6: 48, 77, 107, 177, 182, 195, 200, 204, 210; ζ = 1/4*: 75, 114, 134, 163, 173, 193, 196, 204, 205; ζ = 1/3: 86, 135 (×2), 162 (×2), 197 (×2), 197, 202; ζ = 1/2: 88, 100, 150, 151, 160, 196, 199, 209, 210.", "Along (0, 0, ζ), ζ = 0: as above; ζ = 1/8*: 10 (×2), 11, 164 (×2), 193, 211 (×2), 217; ζ = 1/4*: 17 (×2), 19, 164 (×2), 192, 214 (×2), 218; ζ = 3/8*: 21 (×2), 25, 166 (×2), 192, 216 (×2), 218; ζ = 1/2: 22 (×2), 26, 166 (×2), 192, 216 (×2), 219."]}, "run_times": {"this_calculation": ["The learned potential PET-OMat, relaxation, and finite-displacement phonons in a supercell (216 atoms, 18 displacements): 14 s on 4 vCPUs (AMD EPYC).", "phonopy, phonon spectrum and thermal properties from given force constants (3 atoms): 1 s on 4 vCPUs (AMD EPYC).", "phonopy, phonon dispersion from given force constants (3 atoms): 1 s on 4 vCPUs (AMD EPYC).", "Together these used 64 vCPU-seconds."]}}